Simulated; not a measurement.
{"formula": "CoMnAsO6", "space_group": "C2/c", "property": "electric field gradients and quadrupole couplings", "method": {"name": "r²SCAN+U (U = 2.3 eV on Co and 1.7 eV on Mn)", "program": "dft", "known_error": "In our tests on 74 crystals, none a known magnet or with a U, 83 quadrupole couplings lay typically 10% from the measured ones, but small ones can be far off, and in four salts with nearly degenerate d orbitals Fe's Mössbauer splittings were mostly 1.6 to 3 times too large."}, "notes": ["The gradients are for atoms at rest. Vzz is the tensor's principal value of largest size. A coupling is the size of eQVzz/h, for the isotope's tabulated quadrupole moment Q (Stone, IAEA, INDC(NDS)-0833, 2021). A site's number counts its element's sites in the structure's order.", "The gradients are those of the magnetic state, whose order, uneven filling of the orbitals or slight distortion can give a site a gradient or an asymmetry that the structure's symmetry forbids. Where it makes a site's atoms differ, the largest is given. An NQR line leaves out the hyperfine field of that order, which would split it.", "The remaining notes are on the crystal's structure and ground state.", "The crystal's structure is within 0.1 Å of space group P-31c.", "In our tests on oxides, the gap in r²SCAN with a U missed measured ones by 0.5 eV on average, and was about as often too wide as too narrow.", "r²SCAN+U can choose the wrong magnetic order, or give one to a crystal that really has none.", "With a U, an order of the d orbitals can distort a crystal far more than it really does."], "caution": "Some of these results are doubtful; see the notes after them.", "structure": {"cell": {"a": 4.759, "b": 8.341, "c": 8.634, "beta": 90.55}, "sites": [["Co", "4a", 0, 0, 0], ["Mn", "4e", 0, 0.3359, 0.25], ["As", "4e", 0, 0.6687, 0.25], ["O", "8f", 0.1525, 0.494, 0.8672], ["O", "8f", 0.171, 0.1767, 0.8669], ["O", "8f", 0.1829, 0.1746, 0.3659]], "relaxed_in": "r²SCAN+U (U = 2.3 eV on Co and 1.7 eV on Mn)", "starting_structure": "a calculated one from the Alexandria database"}, "values": {"sites": {"Co": {"Vzz_1e21_V_per_m2": 18.5, "asymmetry": 0.16, "isotope": "59Co", "quadrupole_coupling_size_MHz": 187, "highest_NQR_line_MHz": 40.0}, "Mn": {"Vzz_1e21_V_per_m2": 0.98, "asymmetry": 0.53, "isotope": "55Mn", "quadrupole_coupling_size_MHz": 7.85, "highest_NQR_line_MHz": 2.24}, "As": {"Vzz_1e21_V_per_m2": -1.85, "asymmetry": 0.92, "Vzz_axis": "at 18° to its shortest bond (to O)", "isotope": "75As", "quadrupole_coupling_size_MHz": 13.9, "highest_NQR_line_MHz": 7.9}, "O1": {"Vzz_1e21_V_per_m2": -10.3, "asymmetry": 0.47, "isotope": "17O", "quadrupole_coupling_size_MHz": 6.4, "highest_NQR_line_MHz": 1.85}, "O2": {"Vzz_1e21_V_per_m2": -10.4, "asymmetry": 0.49, "isotope": "17O", "quadrupole_coupling_size_MHz": 6.44, "highest_NQR_line_MHz": 1.85}, "O3": {"Vzz_1e21_V_per_m2": -11.3, "asymmetry": 0.42, "isotope": "17O", "quadrupole_coupling_size_MHz": 6.99, "highest_NQR_line_MHz": 2.03}}}, "ground_state": {"method": "r²SCAN+U", "program": "dft", "energy_above_hull_meV_per_atom": 52, "magnetic_order": "antiferromagnetic", "kind_of_order_is_decided_in_this_method": false}, "notes_on_the_results": {"notes": ["By Löwdin's projections, As's p orbital along the axis of Vzz holds 0.67 electrons, and the two across it 0.66 each on average. These counts move charge from anions to cations, so they compare only between sites with like neighbours, and to about 0.03 electron. In our tests an imbalance of under 0.2 electron followed the gradient poorly.", "Where the asymmetry is near 1, Vzz's sign and axis say little.", "The remaining notes are on the crystal's structure and ground state.", "The crystal's relaxation began in space group P-31c with 18 atoms in the primitive cell, and didn't keep that symmetry.", "The electrons with a U may settle in several states, and this is the lowest that a search found in this cell."]}, "run_times": {"this_property": ["r²SCAN+U single point with electric field gradients (36 atoms, 128 k-points, spin-polarised): 56 s on 16 vCPUs (AMD EPYC).", "r²SCAN+U single point (36 atoms, 128 k-points, spin-polarised): 66 s on 16 vCPUs (AMD EPYC).", "Together these used 33 vCPU-minutes."]}}